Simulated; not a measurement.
{"formula": "Pb4Zr3TiO12", "space_group": "Pm", "property": "Seebeck coefficient against doping and temperature", "of": {"carriers": "electrons"}, "method": {"name": "Boltzmann equation at a constant relaxation time, on HSE06's bands with spin–orbit coupling, as our own script fitted them to its levels and r²SCAN's", "program": "The DFT code and BoltzTraP2 26.3.1"}, "notes": ["BoltzTraP2 interpolated the bands from 481 k-points that symmetry leaves distinct, and misses further points near the edges by about 4 meV.", "Each mass is that of one parabolic band with as many electrons and the same conductivity or Seebeck coefficient.", "The values without an axis are for grains of all orientations side by side. In so low a symmetry the axes are the conductivity's principal ones, which are found anew at each doping and temperature.", "While one sign of carrier conducts, the coefficient depends on how the relaxation time changes with energy, and not on its length. The second set of values has scattering in proportion to the density of states, which in doped crystals missed measurements by more, nearly always falling short, and sometimes had the wrong sign.", "The highest power factor is sought among the dopings of 10¹⁷ to 10²¹ per cm³ that give the coefficient the carriers' own sign, and leave the Fermi level within 0.5 eV of the gap.", "Doping only moves the Fermi level in the static crystal's bands, which is crude at 10²¹ per cm³. Phonon drag and polarons are left out, and whether the crystal can be so doped or so heated isn't calculated.", "The remaining notes are on the crystal's structure and ground state.", "In a wide-gap oxide of Ti, V, Nb, Ta, Mo or W, the gap in r²SCAN is typically 0 to 15% below the measured edge of absorption, by our tests.", "With spin–orbit coupling a gap in r²SCAN is usually too narrow, so it needn't be nearer the real one than the gap without."], "caution": "Some of these results are doubtful; see the notes after them.", "structure": {"cell": {"a": 4.212, "b": 11.591, "c": 5.823, "beta": 91.01}, "sites": [["Pb", "1a", 0, 0, 0], ["Pb", "1b", -0.0028, 0.5, -0.0048], ["Pb", "2c", 0.9923, 0.2619, 0.4875], ["Zr", "1a", 0.5539, 0, 0.4537], ["Zr", "2c", 0.552, 0.2543, 0.9497], ["Ti", "1b", 0.532, 0.5, 0.451], ["O", "1a", 0.0767, 0, 0.4091], ["O", "1b", 0.1089, 0.5, 0.4264], ["O", "2c", 0.0753, 0.2604, 0.916], ["O", "2c", 0.6038, 0.1205, 0.1707], ["O", "2c", 0.6057, 0.3793, 0.6688], ["O", "2c", 0.6053, 0.1352, 0.6739], ["O", "2c", 0.6121, 0.3836, 0.1927]], "relaxed_in": "r²SCAN", "starting_structure": "a calculated one from the Materials Project"}, "values": {"net_doping_per_cm3": [1e+18, 1e+19, 1e+20, 1e+21], "seebeck_coefficient_microvolt_per_K": {"300 K": [-404, -229, -69, -37], "600 K": [-511, -316, -133, -63], "900 K": [-574, -377, -193, -86]}, "seebeck_coefficient_with_scattering_by_density_of_states_microvolt_per_K": {"300 K": [-321, -151, -33, 38], "600 K": [-434, -243, -68, 52], "900 K": [-491, -295, -108, 40]}, "seebeck_coefficient_by_axis_microvolt_per_K": {"best conducting": {"300 K": [-411, -235, -65, -46], "600 K": [-507, -310, -120, -75], "900 K": [-557, -360, -170, -97]}, "second": {"300 K": [-407, -233, -69, -46], "600 K": [-515, -319, -136, -76], "900 K": [-581, -384, -202, -59]}, "third": {"300 K": [-387, -213, -77, -15], "600 K": [-517, -324, -156, -33], "900 K": [-599, -403, -224, -98]}}, "conductivity_over_relaxation_time_1e18_per_ohm_m_s": {"300 K": [0.075, 0.75, 9.6, 39], "600 K": [0.081, 0.82, 8.1, 36], "900 K": [0.07, 0.7, 6.4, 32]}, "conductivity_over_relaxation_time_by_axis_1e18_per_ohm_m_s": {"best conducting": {"300 K": [0.11, 1.1, 15, 48], "600 K": [0.12, 1.2, 12, 44], "900 K": [0.1, 1.0, 8.9, 38]}, "second": {"300 K": [0.057, 0.57, 7.6, 36], "600 K": [0.063, 0.64, 6.5, 33], "900 K": [0.056, 0.56, 5.2, 30]}, "third": {"300 K": [0.056, 0.54, 6.4, 34], "600 K": [0.057, 0.57, 5.9, 33], "900 K": [0.053, 0.53, 5.1, 29]}}, "fermi_level_above_the_conduction_band_bottom_eV": {"300 K": [-0.05, 0.02, 0.16, 0.41], "600 K": [-0.16, -0.04, 0.13, 0.39], "900 K": [-0.31, -0.13, 0.08, 0.35]}, "conductivity_mass_in_electron_masses": {"300 K": [0.38, 0.38, 0.29, 0.72], "600 K": [0.35, 0.35, 0.35, 0.77], "900 K": [0.4, 0.4, 0.44, 0.87]}, "seebeck_mass_in_electron_masses": {"300 K": [0.5, 0.57, 0.51, 1.2], "600 K": [0.57, 0.58, 0.56, 1.1], "900 K": [0.62, 0.63, 0.65, 1.0]}, "highest_power_factor_over_relaxation_time_1e10_W_per_m_K2_s": {"300 K": 6.6, "600 K": 15, "900 K": 26}, "doping_at_that_power_factor_per_cm3": {"300 K": 4e+19, "600 K": 7e+19, "900 K": 3e+20}, "seebeck_coefficient_at_that_power_factor_microvolt_per_K": {"300 K": -130, "600 K": -155, "900 K": -135}, "gap_of_these_bands_eV": 3.66}, "ground_state": {"method": "r²SCAN", "program": "dft", "energy_above_hull_meV_per_atom": 31, "magnetic_order": "none"}, "notes_on_the_results": {"notes": ["The bands are r²SCAN's, corrected by a fit to HSE06's own levels at 52 k-points. Near the edges the fit misses a point that is left out of it by about 17 meV, on average.", "The bands have a gap of 3.66 eV, against a gap of 3.06 eV in r²SCAN with spin–orbit coupling.", "Within 0.3 eV of their bottom, the conduction bands have minima at the zone-boundary point k = (0.5, 0, 0) (one valley), at the zone-boundary point k = (0, 0, 0.5) (one valley, 0.10 eV higher) and at the zone-boundary point k = (0, 0, 0.5) (one valley, 0.27 eV higher). Here k is in the reciprocal axes of the conventional cell. Near the conduction band's bottom the fit misses one of HSE06's own levels by 104 meV, so a valley there may be only the fit's, and the electrons' masses and coefficients may be well off. Valleys with a barrier of under 15 meV between them count as one."], "on_the_method": {"known_error": "In our only tests with gaps over 1 eV in r²SCAN, on three oxides and TiCoSb, whose gaps reach 2.2 eV, it fell short of all 14 measured coefficients, typically by a third."}}, "run_times": {"this_property": ["r²SCAN+SOC single point with band energies, 11 runs (20 atoms, 40 k-points): from 39 s (bands at 10 k-points) to 1.8 min (bands at 72 k-points) on 16 vCPUs (AMD EPYC), summing to 15 min.", "Gaussian-process model of a hybrid's correction to the bands, 4 runs: 3 to 8 s each on 4 vCPUs (AMD EPYC), summing to 19 s.", "HSE06+SOC single point with band energies, 4 runs (20 atoms, 16 k-points, light settings): from 2.9 min (bands at 9 k-points) to 4.7 min (bands at 12 k-points) on 32 vCPUs (AMD EPYC), summing to 15 min.", "BoltzTraP2, band interpolation and Boltzmann transport (20 atoms, 28 bands, 481 irreducible k-points): 33 s on 4 vCPUs (AMD EPYC).", "BoltzTraP2, band interpolation and search for valleys (20 atoms, 28 bands, 481 irreducible k-points): 19 s on 4 vCPUs (AMD EPYC).", "Together these used 12 vCPU-hours."]}}